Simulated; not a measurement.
{"material": "Fm-3m TaC(100) on P6₃/mmc C(0001)", "family": "joints between two conductors", "design": {"substrate": "C P6_3/mmc", "film": "TaC", "fit": 1}, "method": "One abrupt interface between two stoichiometric slabs in vacuum, at 0 K, with the film strained to the substrate. Indices are on the axes of each space group's standard setting. Each crystal was relaxed beforehand in r²SCAN+rVV10 in VASP. The learned potential PET-MAD ranked its faces and endings, and with D3 chose the arrangement, and but for magnetic metals and some other magnets set the film's thinning and inner displacements and each slab's far face, which DFT holds as they are. r²SCAN+rVV10 in our DFT code (PAW, 480 eV, dipole correction) relaxed up to 6 Å on each side of the interface, and the same atoms of each slab alone, for up to three pairs of endings. The values are those of the pair with the highest work of separation less the cost of its two cuts, which is the potential's less what the bare slabs gain in DFT.", "check_against_measurements": {"summary": "The works were compared with published values for 30 pairs. The 6 pairs of solid elements, whose values rest on estimated surface energies, were 0.27 J/m² off (root mean square), but the 24 of a metal on a carbide, nitride or boride, mostly measured as liquid drops and then raised by 28% (the median by which the solid metals' calculated surface energies exceed their liquids' measured surface tensions), were 1.3 J/m² too high on average, and their differences hardly beat predicting none (1.15 against 1.26 J/m²). The work functions of 41 faces, nearly all of elements, were 0.31 eV off, and 0.11 eV too low on average. Works between other compounds, and the distance, are unchecked. About a fifth of the library was added after this comparison: most of its magnets, ordered alloys and semimetals, every crystal of over 24 atoms, and those with Pr, Nd or a noble gas.", "properties": {"work of separation": {"bar": "missed, with an error in a change of 1.18 J/m², against a bar of 0.45 and 1.44 for predicting no change", "least_change_taken_as_resolved": "1.45 J/m²"}, "contact potential": {"bar": "missed, with an error in a change of 0.41 eV, against a bar of 0.30 and 0.82 for predicting no change", "least_change_taken_as_resolved": "0.45 eV"}}}, "warnings": ["Nothing tests how far the two crystals would react in time, or whether this interface could be grown. Other faces, endings or oxygen contents can give very different values."], "caution": "Some of these results are doubtful; see the notes after them.", "substrate": {"formula": "C", "space_group": "P6_3/mmc", "lattice_lengths_A": [2.456, 2.456, 6.64], "face": "(0001)", "cells_in_the_ending": 1, "outer_planes_before_relaxing": "C₂, C₂ at 3.3 Å", "bare_work_function_eV": 4.29}, "film": {"formula": "TaC", "space_group": "Fm-3m", "lattice_lengths_A": [4.455, 4.455, 4.455], "face": "(100)", "cells_in_the_ending": 1, "outer_planes_before_relaxing": "TaC, TaC at 2.2 Å", "on_the_relaxed_bare_face": "each element's outermost atom lies at a depth of 0.0 Å for C and 0.2 Å for Ta", "note": "The lattice lengths are the unstrained crystal's, and the bare levels the strained film's.", "bare_work_function_eV": 3.61}, "fit": "8 cells of TaC(100) on 15 of C(0001), with [010] along [7-5-20], in 78.4 Å² and 216 atoms; the film is strained by +1.3% and −2.5% in the plane and +0.4% along its normal", "values": {"work_of_separation_J_per_m2": 0.52, "shortest_distance_across_A": 3.24, "contact_potential_eV": -0.68}, "standard_errors": {"contact_potential_eV": 0.24}, "definitions": {"work_of_separation_J_per_m2": "The energy to part the interface into two relaxed slabs, with the film still strained.", "shortest_distance_across_A": "The shortest distance between an atom of the substrate and one of the film.", "contact_potential_eV": "The film's work function less the substrate's, on the bare faces that join.", "standard_errors": "Rough allowances for tied endings, a field in a slab, charge in r²SCAN's bands or a semimetal's gap on the k-mesh. They aren't statistical, and leave out the method's own error."}, "search": ["the learned potential PET-MAD, with D3's dispersion, relaxed 32 placings, and has a work of separation of 0.26 J/m² for this one", "C ends, before relaxing and in one cell of its face, in C₂, C₂ at 3.3 Å", "TaC ends, before relaxing and in one cell of its face, in TaC, TaC at 2.2 Å"], "other_endings": [], "bonding": "shortest distance across 3.24 Å (C–C, the film's atom first); contacts within 1.17 times their covalent radii and 0.7 Å of both atoms' shortest: none", "structure": {"cell_A": [[-2.456, 8.508, 0.0], [-8.596, -2.127, 0.0], [0.0, 0.0, 40.32]], "symbols": "C C C C C C C C C C C C C C C C C C C C C C C C C C C C C C C C C C C C C C C C C C C C C C C C C C C C C C C C C C C C C C C C C C C C C C C C C C C C C C C C C C C C C C C C C C C C C C C C C C C C C C C C C C C C C C C C C C C C C C C C Ta C Ta C Ta C Ta C Ta C Ta C Ta C Ta C Ta C Ta C Ta C Ta C Ta C Ta C Ta C Ta C Ta C Ta C Ta C Ta C Ta C Ta C Ta C Ta C Ta C Ta C Ta C Ta C Ta C Ta C Ta C Ta C Ta C Ta C Ta C Ta C Ta C Ta C Ta C Ta C Ta C Ta C Ta C Ta C Ta C Ta C Ta C Ta C", "substrate_atoms": 120, "positions_from_the_learned_potential_A": [[-7.39, -0.0, 7.25], [-7.39, 1.41, 7.25], [-7.37, -0.0, 10.75], [-6.15, 0.71, 10.75], [-7.36, -0.0, 14.22], [-7.36, 1.42, 14.22], [-7.35, -0.01, 17.67], [-6.12, 0.7, 17.66], [-8.62, 2.12, 7.25], [-8.62, 3.54, 7.25], [-8.6, 2.12, 10.75], [-7.37, 2.83, 10.75], [-8.59, 2.13, 14.22], [-8.58, 3.54, 14.22], [-8.58, 2.11, 17.68], [-7.35, 2.82, 17.67], [-9.84, 4.25, 7.25], [-9.84, 5.67, 7.25], [-9.83, 4.25, 10.75], [-8.6, 4.96, 10.75], [-9.81, 4.25, 14.22], [-9.81, 5.67, 14.21], [-9.8, 4.24, 17.68], [-8.58, 4.95, 17.69], [-4.93, -0.0, 7.25], [-4.93, 1.41, 7.25], [-4.92, -0.0, 10.75], [-3.69, 0.71, 10.75], [-4.9, 0.0, 14.22], [-4.9, 1.42, 14.22], [-4.89, -0.01, 17.66], [-3.66, 0.7, 17.65], [-6.16, 2.12, 7.25], [-6.16, 3.54, 7.25], [-6.15, 2.12, 10.75], [-4.92, 2.83, 10.75], [-6.13, 2.12, 14.22], [-6.12, 3.54, 14.22], [-6.12, 2.12, 17.65], [-4.89, 2.82, 17.64], [-7.39, 4.25, 7.25], [-7.39, 5.67, 7.25], [-7.37, 4.25, 10.75], [-6.15, 4.96, 10.75], [-7.35, 4.25, 14.22], [-7.36, 5.67, 14.21], [-7.35, 4.24, 17.68], [-6.12, 4.95, 17.67], [-8.62, 6.38, 7.25], [-6.16, -0.71, 7.25], [-8.6, 6.38, 10.75], [-7.37, 7.09, 10.75], [-8.58, 6.38, 14.21], [-6.13, -0.71, 14.22], [-8.57, 6.37, 17.68], [-7.35, 7.08, 17.68], [-2.48, -0.0, 7.25], [-2.48, 1.41, 7.25], [-2.46, -0.0, 10.75], [-1.23, 0.71, 10.75], [-2.45, 0.0, 14.22], [-2.45, 1.42, 14.21], [-2.44, -0.02, 17.68], [-1.21, 0.69, 17.67], [-3.7, 2.12, 7.25], [-3.7, 3.54, 7.25], [-3.69, 2.12, 10.75], [-2.46, 2.83, 10.75], [-3.67, 2.13, 14.21], [-3.67, 3.55, 14.22], [-3.66, 2.12, 17.65], [-2.44, 2.82, 17.64], [-4.93, 4.25, 7.25], [-4.93, 5.67, 7.25], [-4.92, 4.25, 10.75], [-3.69, 4.96, 10.75], [-4.9, 4.25, 14.21], [-4.9, 5.67, 14.22], [-4.89, 4.24, 17.65], [-3.66, 4.95, 17.66], [-6.16, 6.38, 7.25], [-3.7, -0.71, 7.25], [-6.15, 6.38, 10.75], [-4.92, 7.09, 10.75], [-6.13, 6.38, 14.22], [-3.67, -0.71, 14.22], [-6.12, 6.37, 17.68], [-4.9, 7.08, 17.67], [-0.02, -0.0, 7.25], [-8.62, -0.71, 7.25], [-2.46, 8.51, 10.75], [-7.37, -1.42, 10.75], [-11.04, 6.38, 14.21], [-8.58, -0.71, 14.22], [-11.03, 6.37, 17.68], [-7.35, -1.43, 17.67], [-1.25, 2.12, 7.25], [-1.25, 3.54, 7.25], [-1.23, 2.12, 10.75], [-8.6, 0.71, 10.75], [-1.22, 2.13, 14.22], [-1.22, 3.54, 14.22], [-1.21, 2.11, 17.67], [-8.58, 0.69, 17.68], [-2.48, 4.25, 7.25], [-2.48, 5.67, 7.25], [-2.46, 4.25, 10.75], [-9.83, 2.83, 10.75], [-2.44, 4.26, 14.22], [-2.44, 5.67, 14.22], [-2.44, 4.24, 17.65], [-9.81, 2.83, 17.67], [-3.7, 6.38, 7.25], [-3.7, 7.79, 7.25], [-3.69, 6.38, 10.75], [-2.46, 7.09, 10.75], [-3.67, 6.38, 14.21], [-3.67, 7.8, 14.22], [-3.67, 6.37, 17.67], [-2.43, 7.08, 17.67], [-8.55, 1.34, 32.84], [-9.17, 3.47, 33.07], [-2.11, 2.93, 30.7], [-8.56, 1.34, 30.78], [-8.56, 1.34, 28.53], [-7.94, -0.79, 28.53], [-2.11, 2.93, 26.27], [-8.56, 1.34, 26.33], [-8.56, 1.34, 24.14], [-2.11, 2.93, 24.04], [-2.11, 2.94, 21.99], [-8.56, 1.34, 21.76], [-9.78, 5.6, 32.84], [-7.94, -0.79, 33.07], [-3.34, 7.19, 30.7], [-9.79, 5.59, 30.78], [-9.79, 5.59, 28.53], [-9.17, 3.46, 28.53], [-3.34, 7.19, 26.27], [-9.79, 5.59, 26.33], [-9.79, 5.59, 24.14], [-3.34, 7.19, 24.04], [-3.34, 7.19, 21.99], [-9.78, 5.59, 21.75], [-5.79, -0.25, 32.84], [-6.4, 1.87, 33.07], [-7.94, -0.79, 30.7], [-5.8, -0.26, 30.78], [-5.8, -0.26, 28.53], [-7.64, 6.12, 28.53], [-7.94, -0.79, 26.27], [-5.8, -0.26, 26.33], [-5.8, -0.26, 24.14], [-7.95, -0.79, 24.04], [-7.94, -0.79, 21.99], [-5.79, -0.26, 21.76], [-4.26, 2.4, 32.84], [-4.87, 4.53, 33.07], [-6.41, 1.87, 30.7], [-4.26, 2.4, 30.78], [-4.26, 2.4, 28.53], [-3.65, 0.27, 28.53], [-6.41, 1.87, 26.27], [-4.26, 2.4, 26.33], [-4.26, 2.4, 24.14], [-6.41, 1.87, 24.05], [-6.41, 1.87, 21.99], [-4.26, 2.4, 21.76], [-7.02, 4.0, 32.84], [-7.63, 6.13, 33.07], [-9.17, 3.47, 30.7], [-7.02, 4.0, 30.78], [-7.02, 4.0, 28.53], [-6.41, 1.87, 28.53], [-9.17, 3.47, 26.27], [-7.02, 4.0, 26.33], [-7.02, 4.0, 24.14], [-9.17, 3.46, 24.04], [-9.17, 3.47, 21.99], [-7.02, 4.0, 21.76], [-5.48, 6.66, 32.84], [-3.64, 0.28, 33.07], [-7.64, 6.12, 30.7], [-5.49, 6.65, 30.78], [-5.49, 6.65, 28.53], [-4.87, 4.53, 28.53], [-7.64, 6.13, 26.27], [-5.49, 6.66, 26.33], [-5.49, 6.66, 24.14], [-7.64, 6.12, 24.04], [-7.63, 6.13, 21.99], [-5.48, 6.66, 21.76], [-1.49, 0.81, 32.84], [-2.11, 2.94, 33.07], [-3.65, 0.27, 30.7], [-1.5, 0.81, 30.78], [-1.5, 0.81, 28.53], [-3.34, 7.19, 28.53], [-3.65, 0.28, 26.27], [-1.5, 0.81, 26.33], [-1.5, 0.81, 24.14], [-3.65, 0.27, 24.04], [-3.64, 0.28, 21.99], [-1.5, 0.81, 21.76], [-2.72, 5.06, 32.84], [-3.33, 7.19, 33.07], [-4.87, 4.53, 30.7], [-2.73, 5.06, 30.78], [-2.73, 5.06, 28.53], [-2.11, 2.93, 28.53], [-4.87, 4.53, 26.27], [-2.73, 5.06, 26.33], [-2.72, 5.06, 24.14], [-4.88, 4.53, 24.05], [-4.87, 4.53, 21.99], [-2.72, 5.06, 21.76]], "relaxed_positions_A": [[-7.39, -0.0, 7.25], [-7.39, 1.41, 7.25], [-7.37, -0.0, 10.75], [-6.15, 0.71, 10.75], [-7.43, 0.02, 14.09], [-7.43, 1.44, 14.09], [-7.32, -0.04, 17.41], [-6.09, 0.66, 17.43], [-8.62, 2.12, 7.25], [-8.62, 3.54, 7.25], [-8.6, 2.12, 10.75], [-7.37, 2.83, 10.75], [-8.66, 2.15, 14.09], [-8.65, 3.56, 14.09], [-8.54, 2.08, 17.39], [-7.32, 2.79, 17.41], [-9.84, 4.25, 7.25], [-9.84, 5.67, 7.25], [-9.83, 4.25, 10.75], [-8.6, 4.96, 10.75], [-9.89, 4.27, 14.09], [-9.88, 5.69, 14.09], [-9.77, 4.21, 17.42], [-8.54, 4.92, 17.39], [-4.93, -0.0, 7.25], [-4.93, 1.41, 7.25], [-4.92, -0.0, 10.75], [-3.69, 0.71, 10.75], [-4.97, 0.02, 14.09], [-4.97, 1.44, 14.09], [-4.86, -0.05, 17.42], [-3.63, 0.66, 17.43], [-6.16, 2.12, 7.25], [-6.16, 3.54, 7.25], [-6.15, 2.12, 10.75], [-4.92, 2.83, 10.75], [-6.2, 2.15, 14.09], [-6.2, 3.56, 14.09], [-6.09, 2.08, 17.44], [-4.86, 2.79, 17.43], [-7.39, 4.25, 7.25], [-7.39, 5.67, 7.25], [-7.37, 4.25, 10.75], [-6.15, 4.96, 10.75], [-7.43, 4.27, 14.09], [-7.43, 5.69, 14.08], [-7.31, 4.21, 17.39], [-6.09, 4.92, 17.41], [-8.62, 6.38, 7.25], [-6.16, -0.71, 7.25], [-8.6, 6.38, 10.75], [-7.37, 7.09, 10.75], [-8.66, 6.4, 14.09], [-6.2, -0.69, 14.09], [-8.54, 6.33, 17.42], [-7.31, 7.04, 17.4], [-2.48, -0.0, 7.25], [-2.48, 1.41, 7.25], [-2.46, -0.0, 10.75], [-1.23, 0.71, 10.75], [-2.52, 0.02, 14.09], [-2.51, 1.44, 14.09], [-2.4, -0.05, 17.4], [-1.18, 0.66, 17.38], [-3.7, 2.12, 7.25], [-3.7, 3.54, 7.25], [-3.69, 2.12, 10.75], [-2.46, 2.83, 10.75], [-3.75, 2.15, 14.09], [-3.74, 3.56, 14.09], [-3.63, 2.08, 17.42], [-2.4, 2.79, 17.43], [-4.93, 4.25, 7.25], [-4.93, 5.67, 7.25], [-4.92, 4.25, 10.75], [-3.69, 4.96, 10.75], [-4.97, 4.27, 14.09], [-4.97, 5.69, 14.09], [-4.86, 4.21, 17.44], [-3.63, 4.92, 17.43], [-6.16, 6.38, 7.25], [-3.7, -0.71, 7.25], [-6.15, 6.38, 10.75], [-4.92, 7.09, 10.75], [-6.2, 6.4, 14.09], [-3.74, -0.69, 14.09], [-6.08, 6.34, 17.39], [-4.86, 7.05, 17.39], [-0.02, -0.0, 7.25], [-8.62, -0.71, 7.25], [-2.46, 8.51, 10.75], [-7.37, -1.42, 10.75], [-11.11, 6.4, 14.09], [-8.65, -0.69, 14.09], [-11.0, 6.34, 17.39], [-7.32, -1.46, 17.42], [-1.25, 2.12, 7.25], [-1.25, 3.54, 7.25], [-1.23, 2.12, 10.75], [-8.6, 0.71, 10.75], [-1.29, 2.15, 14.09], [-1.29, 3.56, 14.09], [-1.17, 2.08, 17.4], [-8.54, 0.66, 17.39], [-2.48, 4.25, 7.25], [-2.48, 5.67, 7.25], [-2.46, 4.25, 10.75], [-9.83, 2.83, 10.75], [-2.52, 4.27, 14.09], [-2.52, 5.69, 14.09], [-2.4, 4.21, 17.42], [-9.77, 2.79, 17.41], [-3.7, 6.38, 7.25], [-3.7, 7.79, 7.25], [-3.69, 6.38, 10.75], [-2.46, 7.09, 10.75], [-3.75, 6.4, 14.09], [-3.74, 7.82, 14.09], [-3.63, 6.34, 17.41], [-2.4, 7.05, 17.42], [-8.55, 1.33, 31.67], [-9.16, 3.46, 31.9], [-2.1, 2.92, 29.54], [-8.55, 1.33, 29.61], [-8.55, 1.33, 27.36], [-7.94, -0.8, 27.36], [-2.11, 2.92, 25.07], [-8.56, 1.32, 25.13], [-8.51, 1.3, 22.91], [-2.11, 2.92, 22.86], [-2.11, 2.91, 20.78], [-8.56, 1.32, 20.61], [-9.77, 5.58, 31.67], [-7.93, -0.8, 31.9], [-3.33, 7.18, 29.54], [-9.78, 5.58, 29.61], [-9.78, 5.58, 27.36], [-9.16, 3.45, 27.36], [-3.34, 7.17, 25.07], [-9.78, 5.57, 25.13], [-9.82, 5.6, 22.91], [-3.33, 7.17, 22.85], [-3.33, 7.17, 20.76], [-9.78, 5.57, 20.62], [-5.78, -0.27, 31.67], [-6.4, 1.86, 31.9], [-7.94, -0.8, 29.54], [-5.79, -0.27, 29.61], [-5.79, -0.27, 27.36], [-7.63, 6.11, 27.36], [-7.94, -0.81, 25.07], [-5.78, -0.28, 25.13], [-5.83, -0.25, 22.91], [-7.94, -0.81, 22.85], [-7.93, -0.81, 20.77], [-5.79, -0.28, 20.62], [-4.25, 2.39, 31.67], [-4.86, 4.52, 31.9], [-6.4, 1.86, 29.54], [-4.25, 2.39, 29.61], [-4.25, 2.39, 27.36], [-3.64, 0.26, 27.36], [-6.41, 1.85, 25.07], [-4.25, 2.37, 25.13], [-4.3, 2.41, 22.91], [-6.4, 1.85, 22.85], [-6.4, 1.86, 20.76], [-4.25, 2.38, 20.61], [-7.01, 3.99, 31.67], [-7.62, 6.11, 31.9], [-9.16, 3.45, 29.54], [-7.02, 3.98, 29.61], [-7.02, 3.98, 27.36], [-6.4, 1.86, 27.36], [-9.17, 3.44, 25.07], [-7.03, 3.98, 25.13], [-6.97, 3.96, 22.91], [-9.17, 3.45, 22.86], [-9.17, 3.45, 20.78], [-7.02, 3.98, 20.61], [-5.48, 6.65, 31.67], [-3.63, 0.26, 31.9], [-7.63, 6.11, 29.54], [-5.48, 6.64, 29.61], [-5.48, 6.64, 27.36], [-4.87, 4.52, 27.36], [-7.64, 6.11, 25.07], [-5.49, 6.64, 25.13], [-5.44, 6.61, 22.91], [-7.63, 6.11, 22.86], [-7.63, 6.11, 20.78], [-5.49, 6.64, 20.61], [-1.49, 0.8, 31.67], [-2.1, 2.92, 31.9], [-3.64, 0.26, 29.54], [-1.49, 0.79, 29.61], [-1.49, 0.79, 27.36], [-3.33, 7.17, 27.36], [-3.64, 0.25, 25.07], [-1.5, 0.79, 25.13], [-1.45, 0.77, 22.91], [-3.64, 0.26, 22.86], [-3.64, 0.26, 20.78], [-1.49, 0.79, 20.61], [-2.71, 5.05, 31.67], [-3.33, 7.18, 31.9], [-4.87, 4.52, 29.54], [-2.72, 5.05, 29.61], [-2.72, 5.05, 27.36], [-2.1, 2.92, 27.36], [-4.87, 4.51, 25.07], [-2.71, 5.04, 25.13], [-2.76, 5.06, 22.91], [-4.87, 4.51, 22.85], [-4.87, 4.51, 20.76], [-2.71, 5.04, 20.62]], "largest_force_eV_per_A": 0.152}, "notes_on_the_results": {"warnings": ["C has few states at its Fermi level, which its faces, strain or doping can therefore move, and it's calculated without spin–orbit coupling. On this k-mesh its slab shows a gap of 0.49 eV, within which that level is unsure, and the standard errors allow half of it."]}, "run_times": ["structure search with the learned potential PET-MAD and D3 (216 atoms): 769 s on 16 vCPUs (Intel Xeon).", "r²SCAN+rVV10 relaxation of a slab in our DFT code, 4 runs (96 to 216 atoms): 90 to 1,118 s each on 16 vCPUs (AMD EPYC, Intel Xeon).", "r²SCAN+rVV10 single point of a slab in our DFT code (216 atoms): 346 s on 60 vCPUs (Intel Xeon).", "r²SCAN+rVV10 single point of a slab in our DFT code, 2 runs (96 to 120 atoms): 90 to 164 s each on 16 vCPUs (AMD EPYC)."]}